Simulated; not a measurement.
{"formula": "Y2Te", "space_group": "C2/m", "property": "band gap", "method": {"name": "HSE06, without phonons or spin–orbit coupling", "program": "dft", "known_error": "In our tests HSE06 left no gap in two magnets that are measured to have one of about 1 eV or more."}, "notes": ["The calculation keeps the crystal's symmetry, so it could miss a gap that needs orbitals or charges to order, or atoms to pair.", "The remaining notes are on the crystal's structure and ground state.", "r²SCAN+rVV10 can give a metal moments that are too large, or that the real one lacks, and can choose the wrong order."], "caution": "The crystal's structure or ground state is in some doubt; see the notes after the results.", "values": {"band_gap_eV": 0.0, "sizes_of_the_largest_moments_within_atomic_spheres_μB": {"Y": 0.26}}, "structure": {"cell": {"a": 14.874, "b": 3.969, "c": 6.361, "beta": 111.37}, "sites": [["Y", "4i", 0.0048, 0, 0.2579], ["Y", "4i", 0.3107, 0, 0.3341], ["Te", "4i", 0.3593, 0, 0.8843]], "relaxed_in": "r²SCAN+rVV10", "starting_structure": "a calculated one from the Alexandria database"}, "ground_state": {"method": "r²SCAN+rVV10", "program": "dft", "energy_above_hull_meV_per_atom": 41, "band_gap_eV": 0.0, "band_gap_with_spin_orbit_eV": 0.0, "magnetic_order": "antiferromagnetic"}, "notes_on_the_results": {"notes": ["The remaining notes are on the crystal's structure and ground state.", "Another structure of this formula, one built by analogy with a form of Dy₂Te, in space group Pnma, lies 40 meV per atom below the crystal."]}, "run_times": {"this_property": ["HSE06 single point with band energies (12 atoms, 54 k-points, bands at 10 k-points, spin-polarised): 2.4 min on 16 vCPUs (Intel Xeon)."]}}